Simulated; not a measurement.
{"formula": "Mg6GaSi2", "space_group": "Immm", "property": "orbital make-up of the electronic states", "method": {"name": "r²SCAN, with Löwdin's projections of the states", "program": "our DFT code", "known_error": "In our tests on 61 crystals, our DFT code and VASP agreed within 0.05 eV on a centre and 1 point on a share nine times in ten, but another choice of orbitals often changes a share by 10 to 60% of itself, and typically moves a centre by 0.1 eV, or by 0.3 for an early metal's d and 0.7 for a metal's p."}, "notes": ["Our DFT code projects the states on free atoms' orbitals, made orthogonal by Löwdin's method, and our own script averages over energy, so counts and shares are approximate.", "A shell's centre is the mean energy of the middle 80% of its filled states, over all its element's atoms, and its marks are the means around their 10% and 90% points. Its count includes its share of the bonds, so a formally empty shell has one too.", "Energies are from the Fermi level, and states are counted down to −17 eV. A shell may have gaps between its marks, so its centre is a mean and needn't be a level. Weight in a distant band can pull a mark far out, and the centre too.", "Densities of states are of both spins, and are converged to about 5%, except beside narrow peaks and in dips. Those at the Fermi level are averaged over about 0.1 eV, so beside a steep edge they take in its tail."], "caution": "Some of these results are doubtful; see the notes after them.", "values": {"filled_shells": {"Ga 4s": {"electrons_per_atom": 1.7, "centre_eV": -6.13, "lower_mark_eV": -8.2, "upper_mark_eV": -2.1}, "Ga 4p": {"electrons_per_atom": 3.4, "centre_eV": -2.58, "lower_mark_eV": -5.5, "upper_mark_eV": -0.6}, "Si 3p": {"electrons_per_atom": 3.9, "centre_eV": -3.34, "lower_mark_eV": -6.5, "upper_mark_eV": -0.9}}, "states_at_the_fermi_level_per_eV_per_atom": 0.33, "mean_states_per_eV_per_atom_in_ranges_from_the_fermi_level": {"−1.5 to 0 eV": 0.34, "−0.3 to 0 eV": 0.35, "0 to 0.3 eV": 0.33, "0 to 1.5 eV": 0.34}, "shares_at_the_fermi_level_percent": {"Si 3p": 23, "Ga 4p": 16, "Ga 4s": 2, "the rest": 59}, "states_at_the_fermi_level_per_eV_per_atom_of_its_element": {"Ga 4s": 0.072, "Ga 4p": 0.48, "Si 3p": 0.33}}, "structure": {"cell": {"a": 8.525, "b": 8.676, "c": 9.626}, "sites": [["Mg", "8l", 0, 0.2858, 0.3232], ["Mg", "8m", 0.2024, 0, 0.2492], ["Mg", "8n", 0.1907, 0.2755, 0], ["Ga", "2a", 0, 0, 0], ["Ga", "2c", 0.5, 0.5, 0], ["Si", "4e", 0.352, 0, 0], ["Si", "4j", 0.5, 0, 0.3787]], "relaxed_in": "r²SCAN", "starting_structure": "a calculated one from the Alexandria database"}, "ground_state": {"method": "r²SCAN", "program": "our DFT code", "energy_above_hull_meV_per_atom": 133, "magnetic_order": "none"}, "notes_on_the_results": {"notes": ["Within 1.5 eV of the Fermi level the density of states, per eV and atom and averaged over about 0.1 eV, is highest (0.44) at +1.40 eV. Within 1.5 eV of the Fermi level it is lowest (0.27) at −0.55 eV.", "The rest of the states lies in shells that aren't named, such as most elements' outer s, or in no orbital, as between the atoms. At the Fermi level it is so large that the named shells are a poor description. Most metals' empty p shells aren't projected on, so their neighbours' counts and shares take in part of that weight."]}, "run_times": {"this_property": ["Our DFT code, r²SCAN single point with density of states (18 atoms, 6×6×6 k-mesh, 11×11×11 k-mesh for the density of states): 53 s on 16 vCPUs (AMD EPYC)."]}}